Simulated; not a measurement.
{"formula": "YCu3Se3", "space_group": "R-3", "property": "band gap", "method": {"name": "HSE06, without phonons or spin–orbit coupling, but for the values that name the coupling", "program": "dft", "known_error": "In our tests on 80 compounds of Cu or Ag, HSE06 missed the measured gap by 0.35 eV on average, and was usually too narrow."}, "notes": ["Coordinates of k are in the reciprocal axes of the conventional cell."], "structure": {"cell": {"a": 6.95, "c": 19.821}, "sites": [["Y", "6c", 0, 0, 0.1663], ["Cu", "18f", 0.004, 0.3537, 0.6257], ["Se", "18f", 0.0018, 0.3246, 0.4175]], "relaxed_in": "r²SCAN", "starting_structure": "a calculated one from the Materials Project"}, "values": {"band_gap_eV": 1.96, "gap_type": "indirect", "valence_top_at": "Γ", "conduction_bottom_at": "zone-boundary point k = (0.5, 0, 0.5)", "least_direct_gap_eV": 2.06, "least_direct_gap_at": "Γ", "band_gap_with_spin_orbit_eV": 1.89}, "measured": ["Measured on Cu3YSe3 (trigonal, P-3): band gap 0.88 eV (thermal gap from conductivity)."], "ground_state": {"method": "r²SCAN", "program": "dft", "energy_above_hull_meV_per_atom": 17, "band_gap_eV": 1.37, "magnetic_order": "none"}, "notes_on_the_results": {"notes": ["The gap with spin–orbit coupling is HSE06's, less the 0.07 eV that the coupling takes from the gap in r²SCAN on this structure."]}, "run_times": {"this_property": ["HSE06 single point (14 atoms, 4×4×4 k-mesh): 41 s on 16 vCPUs (AMD EPYC).", "r²SCAN+SOC single point with band energies (14 atoms, 50 k-points, with a search for the band edges over many further k-points): 14 s on 16 vCPUs (AMD EPYC).", "Together these used 15 vCPU-minutes.", "Of these, the runs added for a study of the band edges with spin–orbit coupling (methods run: r²SCAN+SOC) used 3.7 vCPU-minutes.", "A calculation may also rest on runs that weren't added for it."]}}